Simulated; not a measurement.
{"material": "amorphous Co₇₀Ga₂₀B₁₀", "nominal_atomic_percent": {"B": 10.0, "Co": 70.0, "Ga": 20.0}, "how_its_cells_were_made": "The learned potential PET-OMat-S 1.0 cooled 4 melts of about 100 atoms (starting temperature 2600 to 2700 K) at 71 to 75 K/ps, with its pressure corrected to DFT's, to 45% of their starting temperature, and then to 300 K in a few ps. VASP, in r²SCAN at one k-point, with collinear spin from a ferromagnetic start, then relaxed each glass's atoms and volume at 0 K. So fast a quench leaves more disorder than a real glass has, and the composition may really crystallise or unmix.", "cell": "Number 1 of 4. One cell's values scatter about the glass's.", "atoms_in_the_cell": {"B": 10, "Co": 70, "Ga": 20}, "structure": {"method": "A learned potential's quench, relaxed in r²SCAN by VASP.", "cubic_cell_side_angstrom": 10.318, "positions_angstrom": {"B": [[6.55, 1.04, 8.18], [3.05, 2.96, 0.08], [9.99, 10.1, 6.05], [1.71, 9.39, 3.59], [9.5, 7.37, 2.2], [0.87, 1.78, 2.68], [8.28, 6.34, 5.85], [0.25, 5.84, 10.09], [3.28, 5.71, 7.84], [4.6, 3.49, 9.76]], "Co": [[6.36, 7.77, 9.33], [5.7, 0.13, 5.08], [2.62, 0.83, 2.88], [4.93, 5.47, 9.15], [7.41, 7.44, 2.6], [6.34, 3.78, 0.39], [9.12, 4.33, 10.13], [0.34, 7.48, 8.93], [0.93, 7.54, 3.25], [9.75, 4.59, 5.78], [5.78, 3.41, 5.3], [2.53, 8.78, 9.45], [1.79, 1.52, 0.63], [7.78, 3.91, 4.34], [4.31, 2.13, 3.98], [8.72, 6.79, 0.25], [5.82, 3.92, 2.77], [0.66, 9.37, 7.77], [9.38, 8.89, 3.81], [8.68, 9.09, 1.2], [7.23, 5.28, 9.0], [6.23, 6.21, 0.72], [9.03, 6.32, 3.97], [3.0, 8.63, 2.11], [4.93, 9.66, 8.74], [7.97, 2.91, 1.92], [6.44, 5.92, 4.52], [5.15, 1.61, 9.54], [0.82, 5.26, 8.16], [4.87, 6.28, 2.59], [7.14, 10.16, 9.7], [0.49, 0.61, 4.34], [7.25, 4.74, 6.51], [3.11, 9.57, 7.09], [4.9, 5.46, 6.65], [3.09, 3.89, 8.53], [1.38, 5.25, 3.93], [7.21, 1.99, 6.49], [4.15, 7.4, 0.4], [4.28, 2.31, 1.51], [0.09, 5.52, 1.76], [2.44, 6.21, 9.64], [4.26, 7.49, 8.24], [1.38, 4.08, 0.01], [9.09, 8.34, 6.37], [6.75, 6.99, 7.15], [4.02, 4.72, 0.93], [2.19, 3.39, 2.23], [6.84, 9.62, 7.1], [0.81, 7.73, 0.86], [2.34, 5.2, 6.11], [8.86, 0.55, 7.75], [10.19, 2.81, 1.28], [1.64, 2.86, 4.56], [4.88, 1.18, 7.02], [7.28, 8.17, 4.94], [0.54, 9.98, 2.07], [8.18, 0.15, 5.19], [7.21, 9.79, 3.12], [9.01, 6.16, 7.82], [5.32, 8.21, 3.61], [5.78, 3.43, 7.99], [1.0, 1.06, 6.81], [9.01, 1.03, 2.87], [3.53, 9.29, 4.45], [6.79, 1.8, 3.78], [1.25, 8.94, 5.47], [8.98, 1.0, 0.45], [7.66, 2.32, 9.34], [4.92, 0.16, 2.8]], "Ga": [[0.38, 9.83, 10.04], [2.41, 6.14, 1.85], [6.52, 1.22, 1.25], [2.84, 0.92, 5.42], [8.55, 8.51, 8.71], [9.96, 3.78, 3.42], [0.17, 2.07, 9.11], [0.38, 6.71, 5.63], [9.45, 2.18, 5.54], [2.09, 7.43, 7.28], [3.76, 0.02, 0.62], [6.01, 8.81, 1.17], [3.7, 3.19, 6.36], [3.82, 4.54, 4.06], [2.74, 1.08, 8.61], [1.16, 3.31, 6.97], [8.86, 3.64, 7.79], [7.97, 5.21, 2.05], [3.08, 7.01, 4.46], [4.98, 8.25, 6.1]]}}, "density": {"method": "The volume that VASP's r²SCAN gave after the learned potential's quench.", "known_error": "Against 31 measured amorphous metals it was 3% high on average, and its root-mean-square error in a change was 9%.", "g_per_cm3": 8.51}}